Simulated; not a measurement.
{"formula": "La11In6Ge4", "space_group": "I4/mmm", "property": "Bader charges", "method": {"name": "r²SCAN, with Bader's analysis of the density", "program": "our DFT code", "known_error": "In our tests on over 100 crystals, our DFT code's and VASP's mean charges of an element differed by 0.01 e in the median, and by about 0.3 e at most, in perchlorates, where our DFT code's match a calculation with all the electrons."}, "notes": ["Sites are numbered by element in the order of the structure's list, and are given only where an element's atoms differ by 0.05 e or more.", "A Bader charge is not an oxidation state: in a salt it's usually smaller, and in an alloy it also counts how the atoms share the space.", "Our own script averages the atoms' charges, and gives any maximum of the density on a bond between two like atoms of a non-metal or metalloid to those atoms.", "Electrons between the atoms, as in an electride, count as an atom's unless the density has a maximum there."], "caution": "The crystal's structure or ground state is in some doubt; see the notes after the results.", "values": {"mean_charges_e": {"La": 1.3, "In": -1.14, "Ge": -1.88}, "charges_of_unlike_sites_e": {"La1": 1.32, "La2": 1.37, "La3": 1.35, "La4": 1.22, "In1": -0.8, "In2": -1.31, "Ge1": -1.9, "Ge2": -1.99, "Ge3": -1.81}, "mean_basin_volumes_Å3": {"La": 25.8, "In": 35.3, "Ge": 35.1}}, "structure": {"cell": {"a": 12.236, "c": 17.004}, "sites": [["La", "4e", 0, 0, 0.3397], ["La", "8h", 0.1671, 0.1671, 0], ["La", "16n", 0, 0.2517, 0.1892], ["La", "16n", 0, 0.3446, 0.4043], ["In", "8h", 0.3728, 0.3728, 0], ["In", "16m", 0.2077, 0.2077, 0.3298], ["Ge", "4d", 0, 0.5, 0.25], ["Ge", "4e", 0, 0, 0.1254], ["Ge", "8i", 0.344, 0, 0]], "relaxed_in": "r²SCAN", "starting_structure": "a calculated one from the Open Quantum Materials Database"}, "ground_state": {"method": "r²SCAN", "program": "our DFT code", "energy_above_hull_meV_per_atom": 9, "magnetic_order": "ferromagnetic", "kind_of_order_is_decided_in_this_method": false}, "notes_on_the_results": {"notes": ["The remaining notes are on the crystal's structure and ground state.", "The magnetic order is undecided, since a rougher run with opposed spins, which are slight within the atomic spheres, ended near or below parallel spins and wasn't followed up. DFT often gives a metal weak moments that the real one lacks, so this one's may not be real."]}, "run_times": {"this_property": ["Our DFT code, r²SCAN single point with Bader charges (42 atoms, 75 k-points, spin-polarised): 4.2 min on 16 vCPUs (AMD EPYC)."]}}